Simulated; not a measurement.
{"series": "PtCl2(CO)2* → PtCl(CO)2* + Cl* on PtSi(011)", "what_changes": "the layer that covers the face", "about": "These values are gathered from the members' own records, and the series may have further members that aren't given here. A pair of members is compared in the methods that have both. The methods disagree on it if two put it in opposite orders, each by more than any stated margin, and it's otherwise too close to tell if one is within that margin. Signs are counted likewise. A percentage is null where the mean size is within the margin. Agreement between methods doesn't show that they're right.", "quantities": [{"quantity": "the top above the free molecule, in eV", "methods_and_checks": ["Plane-wave PAW DFT. rev-vdW-DF2 made the structures and vibrations, from starts that learned potentials proposed, and r²SCAN+rVV10, optB88-vdW and RPBE are single points on those structures. optB88-vdW is close kin to rev-vdW-DF2, so their agreement shows little. RPBE has no dispersion, so it binds large fragments too weakly, to the slab and to each other. A star marks what is adsorbed. Energies are electronic, with no zero-point energy unless they say so. PET-MAD ran with D3 dispersion. A covered cell keeps its whole layer, and no barrier to getting through that is counted. Against 15 barriers of small molecules on Ru, Rh, Ir and NiAl, derived from measurements (three are those of functionals that match molecular beams, one of them RPBE), the mean absolute error was 0.41 eV (46% of the mean size) in rev-vdW-DF2, 0.50 (55%) in r²SCAN+rVV10, 0.35 (39%) in optB88-vdW and 0.16 (18%) in RPBE. On average rev-vdW-DF2 put the 7 from the gas 0.56 eV (77%) too low, the 5 splittings on the surface 0.29 eV (31%) too low and the 3 recombinations 0.28 eV (22%) too high. In rev-vdW-DF2, 29 differences between them of over 0.2 eV (0.87 on average) were 58% off, and 86% had the right sign. So rev-vdW-DF2 missed our pass mark (0.2 eV and 25%, with differences under 50% off and 85% right in sign). RPBE met it. Trends between faces are barely tested. No measured case had a halogen, a precursor or a large ligand, or was on Mo or a silicide. That check is of clean faces. Among spectators only two values were checked, water's binding among O on Ru and CO's barrier to burning among O on Rh (with 0.44 of a layer, against the measured 0.5), and the mean absolute error was 0.18 eV (20% of the mean size) in rev-vdW-DF2, 0.33 (37%) in r²SCAN+rVV10, 0.18 (21%) in optB88-vdW and 0.27 (30%) in RPBE. These are too few for a pass."], "members": [{"member": "H*, 4 in the cell, or 2.5 a nm²", "note": "On the lowest proposed path DFT found no saddle, and its start relaxed straight to the products. Its own record lists doubts.", "r²SCAN+rVV10": -2.46, "optB88-vdW": -2.24, "RPBE": -1.12}, {"member": "CH3*, 6 in the cell, or 3.8 a nm²", "note": "On the lowest proposed path DFT couldn't converge this step's saddle, so the barrier is only an estimate, which may be too high or too low. Its own record lists doubts.", "r²SCAN+rVV10": -1.93, "optB88-vdW": -1.67, "RPBE": 0.05}, {"member": "N(CH3)2*, 6 in the cell, or 3.8 a nm²", "note": "On the lowest proposed path DFT found no saddle, and its start relaxed straight to the products. Its own record lists doubts.", "r²SCAN+rVV10": -1.89, "optB88-vdW": -1.66, "RPBE": 0.48}, {"member": "Cl*, 9 in the cell, or 5.7 a nm²", "note": "The saddle's mode hardly changes the reacting Pt–Cl distance, so it's mainly another motion, such as a turn, a slide or an approach to the slab. Its own record lists doubts.", "r²SCAN+rVV10": 1.11, "optB88-vdW": 0.87, "RPBE": 3.62}, {"member": "I*, 9 in the cell, or 5.7 a nm²", "note": "On the lowest proposed path DFT found no saddle, and its start relaxed straight to the products. Its own record lists doubts.", "r²SCAN+rVV10": 0.08, "optB88-vdW": 0.1, "RPBE": 2.14}, {"member": "Si*, 25 in the cell, or 15.8 a nm²", "note": "The saddle's mode hardly changes the reacting Pt–Cl distance, so it's mainly another motion, such as a turn, a slide or an approach to the slab. Its own record lists doubts.", "rev-vdW-DF2": -1.1, "r²SCAN+rVV10": -1.04, "optB88-vdW": -1.33, "RPBE": 0.25}, {"member": "Pt*, 28 in the cell, or 17.7 a nm²", "note": "Its own record lists doubts.", "rev-vdW-DF2": -2.5, "r²SCAN+rVV10": -2.73, "optB88-vdW": -2.55, "RPBE": -1.0}]}]}